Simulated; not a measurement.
{"material": "amorphous Si₄₃N₂₉H₂₈ at 2.331 g/cm³", "nominal_atomic_percent": {"H": 28.0, "N": 29.0, "Si": 43.0}, "how_its_cells_were_made": "Learned potentials (NEPs) cooled 6 melts of about 124 atoms (starting temperature 3400 to 4000 K) at 7.5 to 30 K/ps, at the stated density. Of several coolings of each, the amorphous one of lowest energy was annealed by the learned potential PET-MAD. The amorphous ones were 6 from NEP89. VASP, in r²SCAN+rVV10 without spin, then relaxed each glass's atoms at 0 K. Springs hindered gas molecules from forming while it was hot. The density is an input. So fast a quench leaves far more dangling bonds than a real film has, and the composition may really crystallise or unmix.", "cell": "Number 5 of 6. One cell's values scatter about the glass's.", "atoms_in_the_cell": {"H": 35, "N": 35, "Si": 53}, "structure": {"method": "A learned potential's quench, last relaxed in r²SCAN+rVV10 by our DFT code.", "cubic_cell_side_angstrom": 11.279, "positions_angstrom": {"H": [[7.59, 0.47, 3.21], [4.99, 11.23, 3.93], [4.54, 6.09, 7.93], [2.27, 3.53, 1.05], [6.31, 3.71, 1.63], [4.05, 10.25, 6.09], [0.32, 6.31, 6.59], [5.04, 5.55, 1.31], [9.87, 11.0, 4.59], [7.9, 9.57, 4.24], [3.6, 3.76, 3.19], [7.77, 2.04, 2.73], [8.14, 8.62, 5.7], [0.13, 10.92, 6.21], [11.06, 7.98, 3.02], [6.11, 1.48, 1.39], [2.59, 2.76, 10.31], [3.56, 1.29, 4.17], [7.39, 0.25, 5.27], [8.37, 6.64, 8.69], [7.83, 2.19, 5.74], [9.62, 9.4, 2.88], [0.63, 8.59, 6.0], [6.61, 5.89, 7.26], [10.48, 1.55, 10.33], [9.71, 7.7, 6.03], [2.55, 8.19, 2.03], [9.54, 2.07, 4.83], [1.62, 1.12, 8.68], [7.67, 3.59, 7.76], [4.57, 6.29, 10.34], [11.15, 5.1, 8.26], [0.46, 9.61, 3.99], [3.97, 2.13, 2.27], [1.54, 2.34, 2.73]], "N": [[9.12, 4.48, 9.53], [2.18, 6.08, 9.04], [3.23, 8.32, 7.49], [9.18, 5.31, 6.81], [0.87, 1.71, 3.16], [1.81, 6.13, 3.49], [8.51, 0.28, 0.11], [6.48, 4.6, 10.6], [8.48, 7.23, 2.49], [7.43, 6.26, 4.79], [10.34, 1.98, 5.44], [6.07, 3.36, 4.14], [3.78, 3.41, 5.78], [7.09, 2.34, 9.96], [9.04, 3.06, 0.6], [11.04, 6.95, 10.01], [5.58, 7.99, 5.9], [9.56, 8.72, 0.33], [9.61, 5.73, 0.59], [7.3, 9.61, 1.79], [2.56, 5.95, 6.21], [3.4, 8.29, 4.48], [1.78, 3.61, 7.72], [5.75, 7.8, 3.07], [1.81, 6.12, 0.64], [5.44, 10.32, 3.89], [6.55, 7.39, 0.33], [0.05, 4.36, 2.13], [11.24, 7.53, 2.13], [8.52, 4.45, 2.9], [4.58, 5.79, 4.44], [0.48, 4.33, 10.47], [1.72, 1.53, 5.98], [1.09, 3.92, 4.87], [10.29, 5.87, 4.32]], "Si": [[2.22, 4.26, 6.15], [2.29, 9.6, 8.31], [5.86, 6.93, 4.55], [9.78, 1.45, 0.38], [5.65, 5.95, 0.01], [3.02, 6.58, 4.62], [4.55, 4.1, 4.27], [10.62, 8.65, 10.23], [7.16, 3.37, 2.78], [4.06, 8.79, 6.03], [8.67, 5.99, 3.65], [1.2, 4.51, 0.77], [1.53, 9.27, 10.49], [7.99, 3.69, 10.58], [3.17, 6.61, 7.73], [0.62, 2.22, 4.78], [10.26, 6.34, 5.99], [7.55, 5.33, 6.25], [1.51, 6.97, 10.41], [7.35, 0.64, 10.08], [1.13, 1.97, 7.57], [1.15, 4.7, 8.9], [6.93, 11.08, 6.61], [5.13, 3.2, 7.28], [10.32, 5.42, 10.34], [7.9, 8.02, 8.5], [10.57, 10.35, 3.46], [10.1, 1.97, 7.19], [8.64, 0.27, 8.11], [6.97, 8.76, 6.58], [3.72, 1.82, 10.48], [6.99, 7.92, 1.92], [1.6, 7.08, 2.04], [0.19, 0.6, 1.97], [9.71, 9.5, 8.31], [9.65, 4.33, 1.61], [3.81, 0.03, 8.95], [6.83, 3.28, 5.73], [0.34, 9.68, 6.98], [0.44, 5.06, 3.71], [1.93, 11.17, 0.45], [4.96, 0.89, 7.16], [8.25, 9.87, 0.39], [4.64, 1.24, 1.29], [4.5, 9.02, 3.21], [9.13, 3.98, 7.9], [6.77, 8.65, 10.38], [9.75, 7.32, 1.32], [5.59, 3.27, 9.8], [7.1, 10.37, 3.33], [3.41, 1.61, 5.61], [3.96, 10.32, 1.23], [5.33, 10.42, 10.43]]}}, "density": {"method": "It's an input.", "g_per_cm3": 2.33}, "pressure": {"method": "The static pressure at that density, in r²SCAN+rVV10 by our DFT code.", "known_error": "It was within 1.5 GPa of VASP's in 19 films. It depends on the quench, and isn't a prediction of a deposited film's stress.", "gpa": 2.3}, "thermal_conductivity": {"method": "Calculated by the harmonic theory of Allen and Feldman, in r²SCAN+rVV10 without spin, by our plane-wave PAW DFT code. That relaxed the cell's atoms again at its volume, to 0.003 eV/Å, and found its force constants by perturbation theory, at 500 eV and the k-point (¼, ¼, ¼). They were interpolated to 4×4×4 wavevectors, with the long-ranged forces of the Born charges. A mode's diffusivity sums its couplings to the others by the heat flux, and we gave that sum's delta function a Gaussian's standard deviation of 1.5 meV, which is four spacings of the lower half of the modes. The modes have Bose–Einstein statistics, and the structure is frozen at every temperature. Anharmonicity, the long free paths of sound waves, any electrons' heat and a film's interfaces are left out.", "known_error": "It failed its check, and can read far too low. For 17 films of silicon nitride, silicon and carbon at room temperature, it gave a median 0.7 of the measured value, and 0.4 to 1.0 for eight in ten. It told them apart no better than one constant does. Hydrogenated silicon came out at a third of the measured value, and a bulk diamond-like carbon at under a tenth. Three carbon films read 0.8 to 1.5 at room temperature, and 0.4 to 0.9 at 100 K.", "at_300_k_w_per_m_k": 0.762, "along_x_y_and_z_at_300_k_w_per_m_k": [0.74, 0.69, 0.855], "by_temperature_w_per_m_k": {"100 K": 0.36, "150 K": 0.515, "200 K": 0.624, "250 K": 0.703, "300 K": 0.762, "400 K": 0.84, "500 K": 0.887, "600 K": 0.917}}, "dielectric_response": {"method": "Perturbation theory in r²SCAN+rVV10 by our DFT code, on a shifted 2×2×2 mesh, with the ions' part from the harmonic modes at Γ. One soft mode can dominate that part in a cell.", "known_error": "These weren't checked against measurements, and defect levels in a quenched cell's gap can inflate them. In 16 cells the electronic constant was a median 7% above that of a method in VASP, and the static one 11%.", "electronic_dielectric_constant": 5.61, "static_dielectric_constant": 9.37, "mean_born_charges_e": {"H": -0.39, "N": -2.69, "Si": 2.03}}, "run_times": ["r²SCAN+rVV10 relaxation, perturbation theory with a field and Allen–Feldman sums in our DFT code (123 atoms): 889 s on 16 vCPUs (AMD EPYC)."]}